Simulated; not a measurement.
{"formula": "NaMnSb", "space_group": "P4/nmm", "property": "altermagnetism and spin splitting", "method": {"name": "r²SCAN", "program": "our DFT code", "known_error": "Its classing of a given order agreed with a second analysis for all 137 antiferromagnets in our tests, so it is as sure as the calculated order and structure."}, "notes": ["In the calculated order, spins are opposed in all of the Mn–Mn pairs at 3.15 Å and in none at 4.45 Å. The real crystal's pattern can be another.", "The values leave out spin–orbit coupling.", "The remaining notes are on the crystal's structure and ground state.", "r²SCAN can choose the wrong magnetic order, or give one to a crystal that really has none."], "caution": "The crystal's structure or ground state is in some doubt; see the notes after the results.", "structure": {"origin_choice": 2, "cell": {"a": 4.45, "c": 7.487}, "sites": [["Na", "2c", 0.25, 0.25, 0.348], ["Mn", "2a", 0.75, 0.25, 0], ["Sb", "2c", 0.25, 0.25, 0.7798]], "relaxed_in": "r²SCAN", "starting_structure": "a calculated one from the Materials Project"}, "values": {"is_altermagnet": false, "largest_spin_moment_within_a_sphere_μB": 4.16}, "measured": ["Measured: ordered moment 4.08 μB (for Mn, at 24 K, by neutron diffraction).", "Measured: ordered moment 4.08 μB (PbFCl type, for Mn, extrapolated to 0 K).", "Measured: ordered moment 4.08 μB (powder, for Mn, 24 K, neutron diffraction)."], "ground_state": {"method": "r²SCAN", "program": "our DFT code", "energy_above_hull_meV_per_atom": 0, "magnetic_order": "antiferromagnetic"}, "repeats": [{"of": "an analysis of altermagnetism", "report": ["VASP calculated it again in r²SCAN, from its magnetic order and with no atom moved. The largest moment in an atom's sphere is 4.16 μB, where it was 4.16.", "Spin symmetry: it isn't an altermagnet, since an inversion takes one spin's atoms to the other's, which makes the two spins' bands the same at every k-point. None of the orders that the ground state searched is one.", "VASP made no search of its own for magnetic orders."], "run_times": {"this_calculation": ["VASP, r²SCAN single point, 2 runs (6 atoms, spin-polarised): 1.9 min (36 k-points, light settings) and 11 min (128 k-points) on 4 vCPUs (AMD EPYC)."]}}], "notes_on_the_results": {"notes": ["It isn't an altermagnet, since an inversion takes one spin's atoms to the other's, which makes the two spins' bands the same at every k-point. None of the orders that were searched is one.", "The remaining notes are on the crystal's structure and ground state.", "Without a U, the gap in r²SCAN of a compound with moments on an open d shell can be several times too narrow."]}}